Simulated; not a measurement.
{"film": "amorphous In–Ga–Zn oxide (In:Ga:Zn = 5:1:3)", "defect": "one added H", "method": "Plane-wave PAW DFT in VASP 6.6.1, with the potentials In_d, Ga_d_GW, Zn, O and H, at 450 eV, in a periodic amorphous cell of about 72 metal atoms, made self-consistent at the one k-point (¼, ¼, ¼). Each run begins with a rough one in PBEsol, which in a charged cell gives a BRMIX warning, as it starts from neutral atoms. Every run is a single point at a structure that r²SCAN relaxed in our DFT code, in a cell that a learned potential had quenched. A defect's structure is a minimum from a search about one site. It needn't be the lowest there, nor its charge the stable one. The cell has one defect for about 100 O, and a uniform background cancels any charge. Its O are matched to the perfect film's by the least movement, which also names any vacant site, and a distance from the defect is from the nearest of that site and its H. r²SCAN and LAK are meta-GGAs, and HSE06 is a screened hybrid. A shift is a core electron's binding energy, as XPS sees it, less its element's mean in the perfect cell. An initial-state shift has no hole, and is that of the depth of r²SCAN's 1s level, for the metals too. A shift with the hole comes from the cost in total energy of taking an electron from one atom's O 1s, In 3d, Ga 2p or Zn 2p shell and out of the cell, while the valence electrons relax, without spin, and the atoms and the other core electrons are held. That cost less the 1s level's depth is set against its mean over eight O, or two atoms of that metal, drawn at random from the perfect cell, and the difference is added to the initial-state shift. A defect's cell is aligned with the perfect one on the levels of the half of the atoms that lie furthest from the defect. The atoms described are any hydroxyl's O, the nearest metal to any H on metal and, where electrons are trapped, the nearby metal or pair of metals whose spheres gain most s electrons in r²SCAN. Beside an H, those must also match the metals that hold the electrons in our DFT code. If that leaves no O or no metal, the most changed one is added, which is that within 4 Å whose 1s level the defect moves most, up or down. In, Ga and Zn count as bonded to O within 2.65, 2.35 and 2.5 Å, and to H within 2.45, 2.2 and 2.25, and H to O within 1.3.", "film's_making": "The film is modelled by 6 cubic, periodic and stoichiometric cells of 168 atoms, with no surface and no hydrogen of their own. A learned potential cooled each from a melt, at 10 K/ps from 1,900 to 700 K, at no pressure. 2 more of this film's cells were dropped for beginning to crystallise. r²SCAN relaxed the cells to zero pressure, though a cube keeps a shear stress of about 1 GPa, and aged them: it put a vacancy (neutral, and +2) or a proton at each O, or a hydride beside each metal atom, relaxed, undid that and relaxed again, and kept any form that was over 0.04 eV lower with no O–O or metal–metal bond. A wider search can still find lower ones. A sputtered or ALD film isn't made so, and its structure may differ.", "known_errors": "An initial-state shift can have the wrong sign beside a defect: in our first 450 or so defects, r²SCAN's hole added 0.4 to 1.0 eV at a hydroxyl, and took 0.3 to 1.0 eV from a metal with trapped electrons, 0.2 ± 0.1 from a hydride's metal and 0.1 ± 0.2 from an O beside a vacancy. Beside a charged defect that was alone, with no free carriers, the shifts would be roughly 0.2 eV higher for each positive charge and lower for each negative one, which can be 100% of them, and that isn't added. The few drawn atoms leave the zero of the shifts with a hole unsure by about 0.04 eV, or 8% of a shift of 0.5 eV. In five defects' cells, a cutoff of 600 eV or four k-points moved r²SCAN's shifts by at most 0.01 eV, or 2% of their mean size. Between gases, such shifts were within about 5% of those of PySCF with all electrons, though each metal had only two or three gases. No larger cell was tried, and no second code has repeated a film.", "lab_check": "Against hydroxyls' measured O 1s shifts in eight crystalline hydroxides and oxyhydroxides, r²SCAN's were 14% (0.16 eV) off on average, mostly too small, which passes our bar of 25%. LAK's and HSE06's were 12% off. In amorphous InGaZnO₄, ZnGa₂O₄ and ZnAl₂O₄, seven separations of O 1s from a metal's line, less the same in that metal's own oxide, were 92% (0.23 eV) off in r²SCAN, which misses that bar, though the sources themselves scatter by 0.1 to 0.3 eV. The shifts of metal–metal bonds in GaSe and InSe had the right sign and were 33% too small, but are too few for a test. No shift at a vacancy or a hydride was checked.", "series": "XPS shifts: added H atoms in amorphous In–Ga–Zn oxide (In:Ga:Zn = 5:1:3)", "cell": {"name": "cell 5, site 83", "atoms_with_no_defect": "In40 Ga8 Zn24 O96", "side_Å": 12.97, "film's_density_g/cm³": 6.31}, "charge": "−1", "hydrogen_is": "a hydroxyl", "atoms_within_4_Å_of_the_defect_or_described_below,_by_their_numbers_in_this_cell,_xyz_in_Å": "H 168: 0.00 0.00 0.00; O 127: -0.36 0.66 0.81; O 99: 0.58 -0.85 -0.83; Ga 45: 1.15 1.84 0.83; Zn 48: -1.71 -0.58 1.61; In 10: 0.73 -2.54 0.38; O 83: -1.29 -2.24 0.87; Zn 65: -1.77 2.12 0.26; In 30: -0.37 -0.73 -2.73; O 158: 0.14 2.77 -0.69; Zn 56: 2.51 -0.59 -1.36; O 105: 2.61 1.41 -0.14; O 151: -3.05 0.69 0.86; O 87: 1.48 1.22 2.70; Zn 68: 1.26 -0.61 3.03; O 113: -0.84 1.37 -3.05; O 122: -2.48 -1.32 -2.05; O 141: 2.00 0.71 -2.89; O 154: 2.98 -2.02 0.32; In 38: 0.97 2.51 -2.52; O 92: 1.33 -2.47 2.40; O 110: 0.79 3.48 1.64", "about_this_form": ["A wider search in r²SCAN has since found a lower form at this site and charge.", "In r²SCAN this form's highest filled level lies over the conduction edge or within 0.3 eV of it, so in a larger cell the band may take its electrons.", "Its H is bonded as at charge +1, and metals nearby trap the two further electrons. Except in Ga-rich films with no In, such forms nearly always lie over their site's form at +1 in HSE06, even with the Fermi level at the conduction edge.", "The film doesn't go back once this defect is undone, so its changes include a lasting rearrangement."], "atoms": [{"line": "O 1s of atom 127", "is": "a hydroxyl's O", "neighbours_(and_how_many_O_each_metal_has)": "Ga at 1.91 Å (5 O), Zn at 2.00 Å (4 O), Zn at 2.10 Å (5 O); H at 1.102 Å", "from_the_defect_Å": 1.1, "in_the_perfect_film": "Ga at 1.93 Å (5 O), Zn at 1.99 Å (4 O), Zn at 2.02 Å (5 O), In at 2.27 Å (6 O)", "moved_from_there_Å": 1.27, "initial-state_shift_in_r²SCAN_eV": 0.3, "of_which_the_change_from_the_perfect_film_eV": 0.5, "shift_with_the_hole_eV": {"r²SCAN": 0.72, "LAK": 0.75, "HSE06": 0.69}}, {"line": "In 3d of atom 30", "is": "a metal with a share of the trapped electrons", "neighbours": "O at 2.13, 2.18 and 2.29 Å; nearest metal Zn at 2.63 Å", "from_the_defect_Å": 2.85, "in_the_perfect_film": "O at 2.05, 2.07, 2.09, 2.11 and 2.57 Å; nearest metal Zn at 2.93 Å", "moved_from_there_Å": 1.23, "s_electrons_gained_in_r²SCAN": 0.21, "initial-state_shift_in_r²SCAN_eV": 0.14, "of_which_the_change_from_the_perfect_film_eV": 0.09, "shift_with_the_hole_eV": {"r²SCAN": -0.72, "LAK": -0.77, "HSE06": -0.81}}], "other_atoms_within_4_Å": {"columns": "the atom (and its neighbours), its distance from the defect in Å, its initial-state shift in r²SCAN, and the change in that from the perfect film, in eV", "rows": ["O 99 (In2Zn, was In2Zn2) 1.32 -0.08 0.04", "Ga 45 (5 O) 2.32 -0.35 0.06", "Zn 48 (4 O) 2.42 0.15 0.22", "In 10 (5 O, was 6 O) 2.67 0.14 0.59", "O 83 (InGaZn) 2.73 -0.17 0.51", "Zn 65 (5 O, was 4 O) 2.77 0.15 -0.18", "O 158 (In2GaZn) 2.86 -0.24 -0.27", "Zn 56 (6 O, was 5 O) 2.92 -0.95 -0.62", "O 105 (GaZn2, was InGaZn) 2.97 -0.66 -0.02", "O 151 (In2Zn2) 3.25 -0.10 -0.32", "O 87 (InGaZn2) 3.31 0.00 0.46", "Zn 68 (4 O, was 5 O) 3.33 0.54 0.76", "O 113 (In3Zn) 3.45 0.14 0.23", "O 122 (In2Zn2) 3.48 -0.31 0.00", "O 141 (In2GaZn) 3.59 -0.03 -0.09", "O 154 (In4Zn) 3.61 -0.03 0.04", "In 38 (5 O, was 7 O) 3.69 -0.14 -0.22", "O 92 (In2Zn2) 3.69 0.22 0.48", "O 110 (InGaZn2) 3.93 -0.34 -0.05"]}, "initial-state_shifts_in_r²SCAN_of_the_cell's_95_O_other_than_a_hydroxyl's": {"mean_change_from_the_perfect_film_of_the_12_within_4_Å_eV": 0.08, "greatest_eV": {"here": 0.89, "at_the_same_sites_in_the_perfect_film": 0.98}, "number_over_+0.8_eV": {"here": 2, "at_the_same_sites_in_the_perfect_film": 2}}, "rough_addition_to_the_shifts_beside_the_defect_if_it_were_alone,_with_no_background_or_free_carriers,_as_a_point_charge_in_the_film's_calculated_static_permittivity_eV": -0.18, "mean_seconds_for_one_hole_on_16_vCPUs,_with_the_last_two_starting_from_r²SCAN's_orbitals": {"the start in PBEsol": 206, "r²SCAN": 360, "LAK": 543, "HSE06": 2483}, "run_times": ["r²SCAN ground state, with core levels and field gradients, in VASP, 2 runs (168 to 169 atoms): 648 to 848 s each on 16 vCPUs (AMD EPYC, Intel Xeon).", "single points with a core hole in r²SCAN, then LAK, then HSE06, in VASP, 2 runs (169 atoms): 3,374 to 3,812 s each on 16 vCPUs (AMD EPYC).", "LAK ground state, with core levels and field gradients, in VASP (169 atoms): 896 s on 16 vCPUs (AMD EPYC).", "HSE06 ground state, with core levels and field gradients, in VASP (169 atoms): 4,374 s on 16 vCPUs (AMD EPYC)."]}